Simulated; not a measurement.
{"material": "amorphous W₇₆Si₂₄", "nominal_atomic_percent": {"Si": 24.0, "W": 76.0}, "how_its_cells_were_made": "The learned potential PET-MAD-S 1.6 cooled 6 melts of about 100 atoms (starting temperature 3000 to 3500 K) at 33 to 39 K/ps, with its pressure corrected to DFT's, to 45% of their starting temperature, and then to 300 K in a few ps. VASP, in r²SCAN at one k-point, without spin, then relaxed each glass's atoms and volume at 0 K. So fast a quench leaves more disorder than a real glass has, and the composition may really crystallise or unmix.", "cell": "Number 6 of 6. One cell's values scatter about the glass's.", "atoms_in_the_cell": {"Si": 24, "W": 76}, "structure": {"method": "A learned potential's quench, relaxed in r²SCAN by VASP.", "cubic_cell_side_angstrom": 11.563, "positions_angstrom": {"Si": [[1.68, 8.66, 8.41], [0.38, 8.24, 6.23], [9.68, 5.92, 10.49], [5.32, 7.64, 9.18], [1.12, 5.38, 7.8], [11.4, 8.44, 1.44], [5.38, 10.85, 10.95], [1.87, 11.4, 10.37], [7.62, 3.83, 7.3], [3.44, 7.23, 4.88], [1.64, 5.44, 4.5], [0.02, 3.13, 8.89], [6.44, 1.19, 3.96], [7.42, 8.16, 4.55], [9.2, 8.78, 8.43], [1.53, 1.1, 2.82], [0.22, 3.97, 1.03], [10.05, 11.1, 5.17], [6.58, 4.68, 2.89], [6.79, 10.13, 2.9], [8.22, 7.84, 1.75], [5.23, 3.05, 8.82], [2.85, 4.94, 11.21], [7.66, 4.28, 4.84]], "W": [[8.36, 6.25, 6.5], [8.71, 1.33, 0.18], [2.93, 6.58, 9.07], [9.5, 8.66, 5.9], [9.81, 3.81, 5.77], [5.82, 7.18, 2.66], [5.51, 10.59, 7.59], [1.69, 5.86, 1.86], [0.95, 3.35, 6.36], [4.78, 5.09, 1.21], [10.76, 1.28, 6.98], [4.78, 2.59, 2.71], [0.52, 5.17, 10.32], [7.26, 10.72, 5.24], [1.53, 1.28, 8.22], [2.86, 10.7, 7.62], [1.64, 2.44, 10.82], [1.44, 0.49, 5.45], [8.38, 1.72, 5.48], [5.28, 5.3, 10.27], [7.79, 5.6, 0.66], [5.88, 6.24, 5.2], [9.36, 9.41, 3.31], [11.11, 5.97, 5.92], [2.21, 9.47, 5.17], [2.64, 2.72, 4.46], [3.95, 0.92, 9.45], [1.86, 9.96, 0.88], [7.74, 6.58, 9.18], [10.48, 6.12, 1.3], [4.53, 2.82, 11.27], [3.39, 5.07, 6.31], [11.41, 10.34, 7.5], [8.8, 0.48, 2.91], [9.89, 4.79, 8.33], [3.95, 8.13, 7.1], [3.46, 0.56, 0.67], [6.8, 0.94, 9.84], [6.07, 0.66, 1.45], [6.32, 7.78, 0.0], [4.79, 9.56, 1.5], [10.42, 10.77, 0.87], [1.27, 7.51, 11.12], [5.64, 5.5, 7.7], [6.8, 8.35, 7.05], [3.92, 5.13, 3.57], [9.38, 8.3, 11.06], [7.05, 9.48, 9.55], [2.86, 3.82, 8.84], [11.14, 0.94, 10.15], [3.22, 10.95, 3.16], [2.44, 3.2, 1.74], [0.03, 9.68, 10.27], [7.72, 10.26, 0.59], [4.45, 0.16, 5.36], [11.55, 7.44, 3.76], [9.07, 3.61, 2.56], [6.36, 1.45, 7.24], [0.36, 10.35, 3.19], [9.19, 10.95, 9.88], [8.98, 6.26, 3.69], [9.01, 2.12, 8.66], [5.03, 9.2, 4.57], [7.4, 3.78, 9.89], [10.93, 1.78, 4.17], [3.63, 9.41, 10.04], [11.09, 1.65, 1.46], [3.76, 7.4, 0.24], [8.41, 11.03, 7.45], [3.6, 2.17, 6.88], [11.16, 7.25, 8.54], [6.94, 3.1, 0.89], [2.61, 8.18, 2.7], [11.31, 4.35, 3.51], [5.4, 3.28, 5.26], [9.95, 3.49, 11.09]]}}, "density": {"method": "The volume that VASP's r²SCAN gave after the learned potential's quench.", "known_error": "Against 31 measured amorphous metals it was 3% high on average, and its root-mean-square error in a change was 9%.", "g_per_cm3": 15.7}, "resistivity": {"method": "Calculated by the Kubo–Greenwood formula, in r²SCAN without spin, by our plane-wave PAW DFT code, at 500 eV on a shifted 3×3×3 mesh. The formula's delta function is broadened to a half-width of 0.1 eV at 1/e of its height. The conductivity is averaged over the axes. The structure is VASP's relaxed one, with no thermal motion, so the temperature enters only by the Fermi function. Spin–orbit coupling, localisation beyond the cell, and a real sample's impurities, voids and surfaces are left out.", "known_error": "It narrowly missed our bar on 93 measured amorphous metals with under 40% of Mn, Fe and Co. It was about 10% low on average, and the root-mean-square error of the logarithm was 26% (32% among films), against 53% for one constant. By a split made afterwards, the 71 that are based on transition metals give 21% against 28%, with 83% of clearly different pairs in the right order, where our bar is 85%. All ten that measure over 300 µΩ cm came out at 0.4 to 0.7 of that. Only one of the 93 held nitrogen, and none was a boride or phosphide of an early transition metal.", "cautions": ["Some of these results are doubtful; see the notes after them."], "at_300_k_microohm_cm": 164.0, "at_other_broadenings_microohm_cm": {"0.05 eV": 173.0, "0.2 eV": 153.0, "0.4 eV": 147.0}, "notes_on_the_results": {"cautions": ["In this cell, the program found no broadening at which the conductivity is level at 300 K.", "Among the checked alloys that were calculated at 100 to 200 µΩ cm, one constant did as well as this method (22%), so a small difference from another such alloy may not be real."]}}, "density_of_states": {"method": "Our sums over the same levels, in r²SCAN without spin, by our plane-wave PAW DFT code, each broadened by exp(−x²/s²) with s = 0.15 eV, and counting both spins.", "known_error": "It wasn't checked against measurements. A measured Sommerfeld coefficient is larger than the bare one, by the electrons' coupling to vibrations and spins.", "at_the_fermi_level_per_ev_and_atom": 0.56}, "run_times": ["r²SCAN ground state and Kubo–Greenwood sums in our DFT code (100 atoms): 199 s on 16 vCPUs (AMD EPYC)."]}